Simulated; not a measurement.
{"formula": "C15H11NO4", "space_group": "P-1", "property": "refractive index and optical absorption", "method": {"name": "r²SCAN+rVV10 by independent particles, moved to HSE06's gap, without excitons, local fields, phonons or spin–orbit coupling", "program": "dft", "known_error": "In our tests on three crystals of molecules or rare-gas atoms the refractive index was 6 to 9% too high, partly because their relaxed cells are denser than the measured ones."}, "notes": ["Local fields, which are strong in a molecule or a molecular ion, would lower the index most along its bonds, and can halve the birefringence, though they hardly changed a carbonate's.", "The onsets rest on HSE06's gap, which is too narrow in such crystals, and leave out excitons, which lower a real edge and so take back much of that error, or reverse it. In our two tests, that gap lay 0.3 and 0.4 eV above the measured edge of absorption.", "Coordinates of k are in the reciprocal axes of the conventional cell.", "The remaining notes are on the crystal's structure and ground state.", "In a crystal of molecules, the gap in r²SCAN+rVV10 was typically 35 to 45% narrower than by G₀W₀ in our tests."], "structure": {"cell": {"a": 7.452, "b": 8.137, "c": 10.425, "alpha": 67.84, "beta": 79.98, "gamma": 75.67}, "sites": [["C", "2i", 0.0377, 0.4423, 0.204], ["C", "2i", 0.0503, 0.5275, 0.2948], ["C", "2i", 0.1105, 0.3845, 0.6507], ["C", "2i", 0.1342, 0.5518, 0.8337], ["C", "2i", 0.2035, 0.0373, 0.989], ["C", "2i", 0.2343, 0.8341, 0.427], ["C", "2i", 0.2391, 0.9903, 0.1259], ["C", "2i", 0.2614, 0.9827, 0.4712], ["C", "2i", 0.2852, 0.3769, 0.6872], ["C", "2i", 0.285, 0.9229, 0.9149], ["C", "2i", 0.2942, 0.4595, 0.7808], ["C", "2i", 0.3553, 0.8264, 0.1923], ["C", "2i", 0.4011, 0.7597, 0.98], ["C", "2i", 0.4334, 0.7116, 0.1176], ["C", "2i", 0.4498, 0.302, 0.6098], ["H", "2i", 0.1055, 0.3202, 0.5778], ["H", "2i", 0.1051, 0.8808, 0.3771], ["H", "2i", 0.1632, 0.3714, 0.1624], ["H", "2i", 0.1105, 0.1639, 0.9405], ["H", "2i", 0.1471, 0.6183, 0.9033], ["H", "2i", 0.1846, 0.5206, 0.3251], ["H", "2i", 0.1763, 0.0811, 0.1823], ["H", "2i", 0.2174, 0.7191, 0.5219], ["H", "2i", 0.2585, 0.9592, 0.8076], ["H", "2i", 0.3863, 0.1782, 0.4197], ["H", "2i", 0.4653, 0.6666, 0.9257], ["O", "2i", 0.1862, 1.0014, 0.5793], ["O", "2i", 0.3684, 0.0902, 0.3801], ["O", "2i", 0.4386, 0.3145, 0.4889], ["O", "2i", 0.4621, 0.4593, 0.8187], ["N", "2i", 0.3849, 0.7771, 0.3338]], "relaxed_in": "r²SCAN+rVV10", "starting_structure": "a measured one from the Crystallography Open Database"}, "values": {"refractive_index_at_long_wavelengths": 1.81, "electronic_permittivity": 3.28, "refractive_index_at_589_nm": 1.86, "refractive_index_at_589_nm_by_polarisation": {"at 40° from b": 1.63, "at 37° from a": 1.94, "at 11° from c": 1.99}, "birefringence_at_long_wavelengths": 0.321, "birefringence_at_589_nm": 0.361, "abbe_number": 21, "onset_of_direct_absorption_at_1_per_μm_eV": 3.72, "onset_above_band_gap_eV": 0.04, "onset_of_direct_absorption_at_10_per_μm_eV": 4.7, "direct_absorption_at_589_nm_per_μm": 0, "efficiency_of_an_ideal_solar_cell_0.5_μm_thick_by_direct_absorption_percent": 0.4}, "ground_state": {"method": "r²SCAN+rVV10", "program": "dft", "energy_above_hull_meV_per_atom": 225, "magnetic_order": "none"}, "notes_on_the_results": {"notes": ["Every transition is moved up by 0.79 eV, which makes the least direct gap 3.68 eV, as in HSE06. That is also its band gap.", "The transition across r²SCAN+rVV10's least direct gap, at the zone-boundary point k = (0.5, 0.5, 0.5), is weak: its Kane energy 2|p|²/m is 0.10 eV, as a mean over polarisations. The first transition at that point whose mean Kane energy is 1 eV or more lies 1.48 eV higher.", "Some polarisation reaches 1 per μm at 3.68 eV, and at 4.47 eV all of them do, a spread of 0.79 eV. The first polarisation lies at 55° from c and the last at 8° from b, 67° apart.", "Up to 11 eV, the mean ε₂, smoothed by 0.1 eV, has peaks of 4.2 at 5.1 eV, 3.8 at 5.5 eV, 4.2 at 6.2 eV and 1.5 at 8.0 eV."]}, "run_times": {"this_property": ["HSE06 single point with band energies (62 atoms, 18 k-points, bands at 6 k-points): 35 s on 32 vCPUs (Intel Xeon).", "r²SCAN+rVV10 single point with independent-particle optics (62 atoms, 36 k-points, 242 bands, k·p interpolation between the k-points): 73 s on 16 vCPUs (Intel Xeon).", "r²SCAN+rVV10 single point with independent-particle optics (62 atoms, 36 k-points, 1 k-point for the optics, 85 empty bands): 42 s on 16 vCPUs (Intel Xeon).", "Together these used 49 vCPU-minutes."]}}